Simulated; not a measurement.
{"formula": "Na3Cr(AsO4)(CO3)", "space_group": "P2_1/m", "property": "orbital make-up of the electronic states", "method": {"name": "r²SCAN+U (U = 1 eV on Cr), with Löwdin's projections of the states", "program": "our DFT code", "known_error": "In our tests on eleven compounds of Cr to Ni, VASP's U, which acts on other orbitals than our DFT code's, gave the d states 1 to 9 points more of the valence edge, in one made the lowest empty state another band's, and moved the d states' centre up by up to 0.4 eV and the anion's p down by up to 0.6 in the five where those were compared, while another choice of orbitals often changes a share by 10 to 60% of itself."}, "notes": ["Our DFT code projects the states on free atoms' orbitals, made orthogonal by Löwdin's method, and our own script averages over energy, so counts and shares are approximate.", "A shell's centre is the mean energy of the middle 80% of its filled states, over all its element's atoms, and its marks are the means around their 10% and 90% points. Its count includes its share of the bonds, so a formally empty shell has one too.", "What a shell has below the lowest energy that is counted, as in the 2s bands of N, O and F, is left out, so its count can be short.", "Energies are from the valence-band top, and states are counted down to −12 eV, or −17 for As 4s. A shell may have gaps between its marks, so its centre is a mean and needn't be a level. Weight in a distant band can pull a mark far out, and the centre too.", "The U lowers the filled states of the shell that it acts on and raises the empty ones, so these figures depend on its size.", "The shares of the highest filled and the lowest empty state are means over any states that are degenerate with them. Those within 0.3 eV can differ, since a flatter band nearby can outweigh that state.", "The rest of the states lies in shells that aren't named, such as most elements' outer s, or in no orbital, as between the atoms. At the lowest empty state it is so large that the named shells are a poor description. Most metals' empty p shells aren't projected on, so their neighbours' counts and shares take in part of that weight.", "The remaining notes are on the crystal's structure and ground state.", "In our tests on oxides, the gap in r²SCAN with a U missed measured ones by 0.5 eV on average, and was about as often too wide as too narrow.", "r²SCAN+U can choose the wrong magnetic order, or give one to a crystal that really has none."], "caution": "The crystal's structure or ground state is in some doubt; see the notes after the results.", "structure": {"cell": {"a": 5.232, "b": 6.712, "c": 9.21, "beta": 91.75}, "sites": [["Na", "2e", 0.2057, 0.25, 0.0869], ["Na", "4f", 0.2514, 0.4994, 0.745], ["Cr", "2e", 0.7716, 0.25, 0.6529], ["C", "2e", 0.7071, 0.25, 0.951], ["As", "2e", 0.3163, 0.25, 0.4196], ["O", "2e", 0.1869, 0.25, 0.5831], ["O", "2e", 0.4809, 0.25, 0.8948], ["O", "2e", 0.6417, 0.25, 0.4406], ["O", "2e", 0.7466, 0.25, 0.0895], ["O", "2e", 0.9045, 0.25, 0.868], ["O", "4f", 0.233, 0.0527, 0.3128]], "relaxed_in": "r²SCAN+U (U = 1 eV on Cr)", "starting_structure": "a calculated one from the Materials Project"}, "values": {"filled_shells": {"Cr 3d": {"electrons_per_atom": 4.4, "centre_eV": -1.69, "lower_mark_eV": -5.6, "upper_mark_eV": -0.1}, "C 2p": {"electrons_per_atom": 1.4, "centre_eV": -8.28, "lower_mark_eV": -8.7, "upper_mark_eV": -7.7}, "As 4s": {"electrons_per_atom": 0.5, "centre_eV": -10.84, "lower_mark_eV": -11.0, "upper_mark_eV": -9.7}, "As 4p": {"electrons_per_atom": 1.2, "centre_eV": -7.25, "lower_mark_eV": -7.7, "upper_mark_eV": -5.7}, "O 2p": {"electrons_per_atom": 5.0, "centre_eV": -5.16, "lower_mark_eV": -8.8, "upper_mark_eV": -3.3}}, "shares_within_0.3_eV_of_the_valence_band_top_percent": {"Cr 3d": 74, "O 2p": 16, "As 4p": 1, "the rest": 9}, "shares_within_0.3_eV_of_the_conduction_band_bottom_percent": {"Cr 3d": 45, "O 2p": 11, "As 4s": 7, "As 4p": 2, "the rest": 35}, "shares_of_the_highest_filled_state_percent": {"Cr 3d": 73, "O 2p": 18, "As 4p": 1, "the rest": 8}, "shares_of_the_lowest_empty_state_percent": {"O 2p": 10, "As 4s": 9, "Cr 3d": 8, "the rest": 73}}, "ground_state": {"method": "r²SCAN+U", "program": "our DFT code", "energy_above_hull_meV_per_atom": 76, "magnetic_order": "antiferromagnetic"}, "notes_on_the_results": {"notes": ["The remaining notes are on the crystal's structure and ground state.", "The electrons with a U may settle in several states, and this is the lowest that a search found in this cell."]}, "run_times": {"this_property": ["Our DFT code, r²SCAN+U single point with density of states (52 atoms, 36 k-points, 324-point k-mesh for the density of states, spin-polarised): 6.4 min on 16 vCPUs (Intel Xeon)."]}}